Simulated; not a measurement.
{"formula": "TaNb2WTe8", "space_group": "Imm2", "property": "band gap", "method": {"name": "HSE06, without phonons or spin–orbit coupling", "program": "dft", "known_error": "In our one test on a magnet of a 4d or 5d metal HSE06's gap was about 2 eV wider than the measured one, and in 44 magnetic insulators of 3d metals it missed by 0.7 eV on average."}, "notes": ["Whether the gap is direct is judged in the zone of the magnetic cell, which is twice as large as the crystal's primitive cell and folds its bands.", "Spin–orbit coupling, which is left out, may narrow or close this gap.", "In our tests on 257 tellurides, it took 0.2 eV off the gap in the median, and up to 0.6.", "HSE06 with spin–orbit coupling isn't set up here for magnets.", "An atomic sphere holds only a third to three quarters of a 4d or 5d ion's spin.", "The remaining notes are on the crystal's structure and ground state.", "r²SCAN+rVV10 can give a metal moments that are too large, or that the real one lacks, and can choose the wrong order."], "caution": "Some of these results are doubtful; see the notes after them.", "structure": {"cell": {"a": 3.661, "b": 27.987, "c": 6.331}, "sites": [["Ta", "2a", 0, 0, 0], ["Nb", "4d", 0, 0.2499, 0.0169], ["W", "2b", 0, 0.5, 0.0318], ["Te", "4d", 0, 0.0616, 0.3521], ["Te", "4d", 0, 0.1845, 0.6831], ["Te", "4d", 0, 0.3157, 0.6841], ["Te", "4d", 0, 0.4338, 0.3474]], "relaxed_in": "r²SCAN+rVV10", "starting_structure": "a calculated one, made by putting other elements into a structure from the Materials Project or the Crystallography Open Database and relaxing it with the learned potential PET-OMat"}, "values": {"band_gap_eV": 0.21, "gap_type": "indirect", "least_direct_gap_eV": 0.36, "band_gap_with_spin_orbit_eV": null, "sizes_of_the_largest_moments_within_atomic_spheres_μB": {"Nb": 0.66, "W": 0.32, "Ta": 0.26}}, "ground_state": {"method": "r²SCAN+rVV10", "program": "dft", "energy_above_hull_meV_per_atom": 30, "band_gap_eV": 0.0, "band_gap_with_spin_orbit_eV": 0.0, "magnetic_order": "antiferromagnetic"}, "notes_on_the_results": {"notes": ["HSE06 can hold up moments and open a false gap in a compound of a 4d or 5d metal that is really a metal, as many ruthenates and molybdates are."]}, "run_times": {"this_property": ["HSE06 single point with band energies, 3 runs (24 atoms, 20 k-points, spin-polarised): from 1.9 min (bands at 5 k-points) to 4.3 min (bands at 9 k-points) on 32 vCPUs (AMD EPYC), summing to 8.7 min.", "PBEsol+U single point, 2 runs (24 atoms, 10 k-points, spin-polarised): 27 to 44 s each on 4 vCPUs (AMD EPYC).", "PBEsol+U search for the lowest filling of the orbitals (24 atoms, 10 k-points, spin-polarised, light settings): 12 min on 4 vCPUs (AMD EPYC).", "Together these used 5.5 vCPU-hours."]}}